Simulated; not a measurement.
{"formula": "Hf3V2Ga6", "space_group": "Pmmn", "property": "plasma frequency and Fermi velocity", "method": {"name": "r²SCAN", "program": "The DFT code and BoltzTraP2 26.3.1", "known_error": "In our tests on 28 metals, its plasma frequencies missed the measured ones by 13% in the median and were mostly too high, most of all in the magnets Fe and FeSn, at 1.7 and 2.6 times the measured."}, "notes": ["BoltzTraP2 interpolated the bands from 1194 irreducible k-points. The sums over the Fermi surface are at 300 K, without spin–orbit coupling. The plasma frequency is Drude's, unscreened. All electrons are taken to have one mean free path λ, which isn't calculated. Correlations that make electrons heavier are left out.", "These are the figures of the magnetic order that is given, and can change much with that order."], "caution": "The crystal's structure or ground state is in some doubt; see the notes after the results.", "values": {"plasma_frequency_eV": 2.51, "rms_fermi_velocity_1e5_m_per_s": 3.19, "resistivity_times_mean_free_path_1e-16_ohm_m2": 26.6, "lowest_plasma_frequency_eV": 1.68, "highest_plasma_frequency_eV": 3.33, "resistivity_times_mean_free_path_along_best_axis_1e-16_ohm_m2": 16.5, "resistivity_times_mean_free_path_along_worst_axis_1e-16_ohm_m2": 52.7}, "structure": {"origin_choice": 2, "cell": {"a": 5.391, "b": 8.807, "c": 7.739}, "sites": [["Hf", "2a", 0.25, 0.25, 0.224], ["Hf", "4e", 0.25, 0.5295, 0.6492], ["V", "4c", 0, 0, 0], ["Ga", "2a", 0.25, 0.25, 0.8675], ["Ga", "2b", 0.25, 0.75, 0.9286], ["Ga", "4e", 0.25, 0.559, 0.275], ["Ga", "4f", 0.0098, 0.25, 0.544]], "relaxed_in": "r²SCAN", "starting_structure": "a calculated one from the Materials Project"}, "ground_state": {"method": "r²SCAN", "program": "dft", "energy_above_hull_meV_per_atom": 6, "magnetic_order": "antiferromagnetic"}, "notes_on_the_results": {"notes": ["The plasma frequency is 3.33 eV along a, 2.25 along b and 1.68 along c, with a root mean square of 2.51. On their own k-mesh, these sums have 0.40 states per eV and atom at the Fermi level.", "The resistivity times λ is 16.5 × 10⁻¹⁶ Ω m² along a, 30.3 along b and 52.7 along c, with a harmonic mean of 26.6.", "The remaining notes are on the crystal's structure and ground state.", "Only some starts reach its moments, and DFT often gives such a metal moments that the real one lacks, so this one's may not be real."]}, "run_times": {"this_property": ["r²SCAN single point with band energies, 8 runs (22 atoms, 240 k-points, spin-polarised): from 89 s (bands at 72 k-points) to 4.2 min (bands at 597 k-points) on 16 vCPUs (AMD EPYC), summing to 25 min.", "BoltzTraP2, band interpolation and Boltzmann transport, 4 runs (22 atoms, 14 bands): from 2 s (178 irreducible k-points) to 8 s (1,194 irreducible k-points) on 4 vCPUs (AMD EPYC), summing to 16 s.", "Together these used 6.8 vCPU-hours."]}}